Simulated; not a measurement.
{"formula": "TiSn3O8", "space_group": "Immm", "property": "core-level shift in X-ray photoemission", "of": {"line": "Sn 3d", "reference": "white tin, in space group 141"}, "method": {"name": "r²SCAN without spin–orbit coupling, with a core electron taken out of one atom in a supercell of 48 atoms, and the valence electrons relaxed (ΔSCF). Our own script subtracts the reference crystal's result", "program": "VASP 6.6.1, with our DFT code and pydefect 0.10.1 for a charged supercell's images", "known_error": "In our tests on 16 lines of oxides with a gap, 11 shifts were 0.4 to 1.5 eV above the measured ones, by 1.1 on average, and the others, which were Ti's and those of the narrow-gap Bi₂O₂Se, were up to 0.8 below them."}, "notes": ["The hole leaves the supercell charged. The screening part includes a correction of +0.54 eV for its periodic images, with the electrons' permittivity of 4.3 to 5.1 that our DFT code gives in r²SCAN.", "Counted from the valence band's top, as the known error's measurements of such crystals are too, a shift tells as much of that top as of the atom's charge. Counted from the Fermi level, as most spectra are, the line would lie higher by up to that top's real distance from the conduction band. The top is r²SCAN's, whose error differs between kinds of state, so a small shift between two crystals with unlike tops may be the functional's.", "The sites of Sn are numbered as the structure lists them, and a value without a site is the mean over its atoms.", "A positive shift is a higher binding energy than the reference's. The initial-state part is from the level's depth in the ground state, and the screening part is positive where the hole is screened less well than in the reference. Satellites, vibrations and surfaces are left out.", "The level's depth is from the crystal's own cell, and the screening part from two runs of the supercell with the same settings, with the hole and without. There the hole's atom is a species of its own, and the others may have softer PAW files.", "The reference was calculated at its measured structure.", "The remaining notes are on the crystal's structure and ground state.", "The gap in r²SCAN is typically 20 to 30% too narrow, by our tests."], "structure": {"cell": {"a": 6.291, "b": 6.669, "c": 6.681}, "sites": [["Ti", "2a", 0, 0, 0], ["Sn", "2b", 0, 0.5, 0.5], ["Sn", "4f", 0.2492, 0.5, 0], ["O", "4g", 0, 0.2997, 0], ["O", "4h", 0, 0.1964, 0.5], ["O", "8m", 0.2392, 0, 0.1906]], "relaxed_in": "r²SCAN", "starting_structure": "an ordered model of a disordered alloy, made by putting other elements into a structure from the Materials Project or the Crystallography Open Database and relaxing it with the learned potential PET-OMat"}, "values": {"binding_energy_from_the_valence_band_top_eV": 484.61, "binding_energy_shift_eV": -0.29, "initial_state_part_eV": -2.02, "screening_part_eV": 1.73, "binding_energy_from_the_valence_band_top_by_site_eV": {"Sn1": 484.63, "Sn2": 484.6}, "binding_energy_shift_by_site_eV": {"Sn1": -0.27, "Sn2": -0.3}, "initial_state_part_by_site_eV": {"Sn1": -2.0, "Sn2": -2.03}, "screening_part_by_site_eV": {"Sn1": 1.73, "Sn2": 1.73}, "counted_from": "the valence band's top", "reference_counted_from": "the Fermi level"}, "ground_state": {"method": "r²SCAN", "program": "our DFT code", "energy_above_hull_meV_per_atom": 28, "magnetic_order": "none"}, "run_times": {"this_property": ["Our DFT code, r²SCAN DFPT permittivity and Born charges with their ground state (12 atoms, 5×5×5 k-mesh, further k-points of its own for the field's response): 16 s on 16 vCPUs (AMD EPYC).", "pydefect, image-charge correction: 2 s on 4 vCPUs (AMD EPYC).", "Its runs, timed or not, include those on its reference."]}}